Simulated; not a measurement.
{"formula": "AgBiO2", "space_group": "P2_1/m", "property": "phonon spectrum", "method": {"name": "harmonic phonons by finite displacements in r²SCAN+rVV10", "program": "The DFT code for the forces and phonopy 4.13 for the interpolation, with our own scripts for the force constants and sums", "known_error": "In our tests of r²SCAN on insulators without moments, the highest optical frequency at Γ, without any longitudinal shift, was typically 1.3% from the measured one (91 crystals) and the entropy at 298 K 1.2% (62), with nine in ten within about 6 and 4%, but one soft polar mode was 30% too low."}, "notes": ["The force constants are from frozen waves at 8 distinct wavevectors, on a superlattice that is at least 6 Å across.", "The LO–TO splitting is from Born charges and ε∞ found by perturbation theory with r²SCAN.", "The optical frequencies at Γ are without the shift of the longitudinal modes.", "The sums over the modes are given whether or not the crystal survives to each temperature, and leave out anharmonicity and thermal expansion.", "An instability between the calculated wavevectors could be missed, as could a weak one to a uniform strain.", "The Debye temperature is that of a Debye spectrum with the same mean frequency, and can lie far from the usual one, which rests on the sound waves.", "The dispersion's lines are in the reciprocal axes of the conventional cell, and run from Γ up to the wave that doubles the primitive cell. A point with * is interpolated, which is least sure for the lowest branches, and can make a real mode imaginary. At ζ = 0 the longitudinal modes have their shift for that direction. On a superlattice under 10 Å across, a low mode with * can be off by half or more, as one was in our test of HfVGe. Here the interpolation may well make the lowest modes too soft.", "Wavevectors q are in the reciprocal axes of the conventional cell.", "The vibrations are calculated without spin–orbit coupling, which can shift them with such heavy atoms.", "The remaining notes are on the crystal's structure and ground state.", "r²SCAN+rVV10 puts Cu's and Ag's filled d levels too high, so such a compound's gap is typically 0.8 to 1.5 eV too narrow, and can close.", "With spin–orbit coupling a gap in r²SCAN+rVV10 is usually too narrow, so it needn't be nearer the real one than the gap without."], "caution": "Some of these results are doubtful; see the notes after them.", "structure": {"cell": {"a": 5.816, "b": 3.49, "c": 6.735, "beta": 101.22}, "sites": [["Ag", "2e", 0.1952, 0.25, 0.092], ["Bi", "2e", 0.7326, 0.25, 0.3838], ["O", "2e", 0.0933, 0.25, 0.3735], ["O", "2e", 0.3113, 0.25, 0.8201]], "relaxed_in": "r²SCAN+rVV10", "starting_structure": "a calculated one from the Alexandria database"}, "values": {"has_imaginary_modes": false, "highest_frequency_cm-1": 627, "optical_frequencies_at_gamma_cm-1": [54, 55, 61, 74, 81, 102, 126, 143, 190, 190, 204, 260, 293, 375, 378, 399, 423, 477, 561, 562, 570], "highest_longitudinal_frequency_at_gamma_cm-1": 627, "frequencies_at_zone_boundary_cm-1": {"q = (1/2, 0, 0)": [17, 19, 47, 49, 60, 63, 65, 81, 102, 127, 136, 196, 197, 242, 262, 290, 367, 384, 395, 435, 504, 553, 573, 597], "q = (0, 0, 1/2)": [22, 30, 50, 55, 61, 72, 81, 100, 109, 123, 128, 168, 184, 221, 262, 279, 369, 373, 395, 472, 509, 534, 575, 609], "q = (1/2, 0, 1/2)": [30, 37, 42, 44, 63, 71, 81, 99, 109, 124, 128, 167, 184, 231, 240, 278, 376, 383, 388, 447, 520, 532, 587, 603], "q = (0, 1/2, 1/2)": [33, 33, 70, 70, 83, 83, 102, 102, 113, 113, 160, 160, 212, 212, 271, 271, 378, 378, 441, 441, 485, 485, 547, 547], "q = (1/2, 1/2, 1/2)": [39, 39, 65, 65, 91, 91, 101, 101, 106, 106, 150, 150, 200, 200, 283, 283, 372, 372, 430, 430, 490, 490, 556, 556], "q = (0, 1/2, 0)": [45, 45, 72, 72, 76, 76, 97, 97, 117, 117, 150, 150, 208, 208, 264, 264, 361, 361, 447, 447, 506, 506, 541, 541], "q = (1/2, 1/2, 0)": [50, 50, 67, 67, 72, 72, 96, 96, 121, 121, 156, 156, 218, 218, 253, 253, 368, 368, 427, 427, 511, 511, 548, 548]}, "dispersion_cm-1": {"(ζ, 0, 0)": {"ζ = 0": [0, 0, 0, 54, 55, 61, 74, 81, 102, 126, 143, 190, 192, 241, 260, 293, 375, 378, 399, 436, 497, 562, 570, 596], "ζ = 1/8*": [7, 8, 17, 52, 57, 60, 74, 81, 102, 126, 142, 191, 193, 242, 260, 292, 373, 380, 398, 436, 498, 561, 570, 596], "ζ = 1/4*": [12, 14, 33, 50, 58, 59, 73, 81, 102, 126, 140, 194, 195, 242, 261, 291, 370, 382, 397, 435, 501, 558, 571, 597], "ζ = 3/8*": [16, 18, 43, 49, 59, 60, 69, 81, 102, 127, 137, 196, 196, 242, 261, 290, 368, 384, 396, 435, 503, 555, 572, 597], "ζ = 1/2": [17, 19, 47, 49, 60, 63, 65, 81, 102, 127, 136, 196, 197, 242, 262, 290, 367, 384, 395, 435, 504, 553, 573, 597]}, "(0, ζ, 0)": {"ζ = 0": [0, 0, 0, 54, 61, 62, 74, 81, 102, 126, 143, 191, 204, 260, 293, 299, 378, 399, 423, 477, 478, 561, 562, 570], "ζ = 1/8*": [4, 22, 40, 64, 72, 74, 75, 85, 102, 125, 142, 183, 206, 249, 295, 299, 368, 397, 430, 474, 479, 554, 555, 564], "ζ = 1/4*": [33, 37, 44, 71, 71, 88, 96, 105, 110, 123, 145, 165, 212, 226, 284, 292, 364, 388, 435, 465, 486, 534, 542, 557], "ζ = 3/8*": [44, 44, 56, 72, 73, 90, 93, 105, 120, 125, 146, 155, 205, 216, 262, 278, 364, 371, 438, 457, 497, 516, 537, 549], "ζ = 1/2": [45, 45, 72, 72, 76, 76, 97, 97, 117, 117, 150, 150, 208, 208, 264, 264, 361, 361, 447, 447, 506, 506, 541, 541]}, "(0, 0, ζ)": {"ζ = 0": [0, 0, 0, 54, 55, 61, 74, 81, 102, 126, 143, 190, 191, 226, 260, 293, 375, 378, 399, 461, 486, 562, 570, 604], "ζ = 1/8*": [7, 8, 20, 53, 56, 69, 73, 81, 102, 126, 142, 187, 190, 226, 260, 290, 373, 383, 394, 464, 488, 560, 570, 605], "ζ = 1/4*": [15, 17, 41, 51, 59, 68, 81, 85, 102, 126, 137, 179, 188, 224, 261, 286, 372, 383, 389, 469, 493, 552, 572, 607], "ζ = 3/8*": [20, 26, 50, 55, 60, 67, 81, 101, 102, 124, 131, 171, 185, 222, 261, 281, 373, 373, 393, 471, 503, 541, 574, 608], "ζ = 1/2": [22, 30, 50, 55, 61, 72, 81, 100, 109, 123, 128, 168, 184, 221, 262, 279, 369, 373, 395, 472, 509, 534, 575, 609]}}, "density_of_states": {"bin_width_cm-1": 40, "percent_of_modes": [4, 18, 16, 9, 5, 6, 5, 4, 0, 10, 4, 3, 6, 7, 4, 0]}, "mean_frequency_cm-1": 243, "mean_frequency_by_element_cm-1": {"Ag": 109, "Bi": 109, "O": 376}, "debye_temperature_of_the_mean_frequency_K": 465, "widest_gap_cm-1": 62, "branch_groups": [{"branches": 16, "range_cm-1": [0, 299], "kinetic_energy_percent": {"Bi": 37, "Ag": 36, "O": 27}}, {"branches": 8, "range_cm-1": [361, 627], "kinetic_energy_percent": {"O": 95}}], "zero_point_energy_meV_per_atom": 45.1, "vibrational_free_energy_meV_per_atom": {"50 K": 44, "100 K": 39, "200 K": 21, "298 K": -7, "600 K": -133, "1000 K": -357}, "vibrational_entropy_J_per_K_mol_atoms": {"50 K": 5.3, "100 K": 12.4, "200 K": 23.3, "298 K": 31.4, "600 K": 47.4, "1000 K": 59.8}, "isochoric_heat_capacity_J_per_K_mol_atoms": {"50 K": 7.7, "100 K": 12.9, "200 K": 18.7, "298 K": 21.4, "600 K": 23.9, "1000 K": 24.6}, "isochoric_specific_heat_at_298_K_J_per_g_K": 0.246, "mean_on_site_force_constant_N_per_m": {"Ag": 131, "Bi": 222, "O": 153}, "rms_displacement_along_one_axis_at_298_K_Å": null, "rms_displacement_along_one_axis_at_0_K_Å": null, "rms_displacement_by_axis_at_298_K_Å": null}, "ground_state": {"method": "r²SCAN+rVV10", "program": "dft", "energy_above_hull_meV_per_atom": 48, "magnetic_order": "none"}, "notes_on_the_results": {"notes": ["No mode is imaginary at the wavevectors that were calculated. Between them the interpolation dips to 8i cm⁻¹ in a few modes, which is probably its own error.", "The zone's boundary is listed only where a wave doubles the cell. The softest mode there has 46% of its kinetic energy on Ag and 46% on Bi, and moves the atoms mostly along b. Ag moves furthest.", "The displacements are unsettled and may be far off, and the sums at 50 to 200 K are less sure than the rest, since they rest on the longest waves, which the interpolation makes too soft.", "The remaining notes are on the crystal's structure and ground state.", "Another structure of this formula, one from the Materials Project in space group P2_1/m too but with its atoms arranged differently, lies 22 meV per atom below the crystal."]}, "run_times": {"this_property": ["r²SCAN+rVV10 single point, 17 runs (8 atoms, 192 k-points): 23 to 45 s each on 4 vCPUs (Intel Xeon), summing to 11 min.", "r²SCAN+rVV10 single point, 48 runs (16 atoms, 96 k-points): 16 to 44 s each on 16 vCPUs (Intel Xeon), summing to 19 min.", "r²SCAN DFPT permittivity and Born charges with their ground state (8 atoms, 100 k-points, further k-points of its own for the field's response): 17 s on 16 vCPUs (Intel Xeon).", "phonopy, phonon spectrum and thermal properties from given force constants (8 atoms): 3 s on 4 vCPUs (AMD EPYC).", "phonopy, phonon density of states from given force constants (8 atoms): 1 s on 4 vCPUs (AMD EPYC).", "phonopy, phonon dispersion from given force constants (8 atoms): 1 s on 4 vCPUs (AMD EPYC).", "Together these used 5.9 vCPU-hours."]}}